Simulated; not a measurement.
{"formula": "Ta5Mn4Pd", "space_group": "P4/mmm", "property": "electric field gradients and quadrupole couplings", "method": {"name": "r²SCAN", "program": "our DFT code", "known_error": "In our tests on 74 crystals, 83 quadrupole couplings of various elements lay typically 10% from the measured ones, and within 25% four times in five, though small ones can be far off."}, "notes": ["The gradients are for atoms at rest. Vzz is the tensor's principal value of largest size. A coupling is the size of eQVzz/h, for the isotope's tabulated quadrupole moment Q (Stone, IAEA, INDC(NDS)-0833, 2021). A site's number counts its element's sites in the structure's order.", "Spin–orbit coupling is left out, which can move the gradients at and beside Ta. In our tests it moved some heavy elements' by next to nothing, and Bi's in Bi₂Se₃ by over half.", "The gradient at Pd is what is left of large parts that cancel. In our repeats of gradients over 0.3 × 10²¹ V/m² that passed our other checks, our DFT code's and VASP's sizes differed by over a quarter at 3 of 36 sites of Pd and 12 of 55 of Pt."], "caution": "Some of these results are doubtful; see the notes after them.", "structure": {"cell": {"a": 3.017, "c": 16.056}, "sites": [["Ta", "1a", 0, 0, 0], ["Ta", "2g", 0, 0, 0.1904], ["Ta", "2g", 0, 0, 0.3809], ["Mn", "2h", 0.5, 0.5, 0.0951], ["Mn", "2h", 0.5, 0.5, 0.2862], ["Pd", "1d", 0.5, 0.5, 0.5]], "relaxed_in": "r²SCAN", "starting_structure": "a calculated one from the Alexandria database"}, "values": {"sites": {"Ta1": {"Vzz_1e21_V_per_m2": null}, "Ta2": {"Vzz_1e21_V_per_m2": -0.78, "asymmetry": 0.0, "isotope": "181Ta", "quadrupole_coupling_size_MHz": 60.1, "highest_NQR_line_MHz": 12.9}, "Ta3": {"Vzz_1e21_V_per_m2": 3.99, "asymmetry": 0.0, "isotope": "181Ta", "quadrupole_coupling_size_MHz": 306, "highest_NQR_line_MHz": 65.5}, "Mn1": {"Vzz_1e21_V_per_m2": 0.8, "asymmetry": 0.0, "Vzz_axis": "along c", "isotope": "55Mn", "quadrupole_coupling_size_MHz": 6.37, "highest_NQR_line_MHz": 1.91}, "Mn2": {"Vzz_1e21_V_per_m2": -0.59, "asymmetry": 0.0, "Vzz_axis": "along c", "isotope": "55Mn", "quadrupole_coupling_size_MHz": 4.72, "highest_NQR_line_MHz": 1.42}, "Pd": {"Vzz_1e21_V_per_m2": -7.04, "asymmetry": 0.0, "isotope": "105Pd", "quadrupole_coupling_size_MHz": 112, "highest_NQR_line_MHz": 33.7}}}, "ground_state": {"method": "r²SCAN", "program": "our DFT code", "energy_above_hull_meV_per_atom": 76, "magnetic_order": "none"}, "notes_on_the_results": {"notes": ["In 10²¹ V/m², Vzz comes out as +0.2 (asymmetry 0.00) at Ta1. That isn't given as a value, since it changes much with the k-points.", "By Löwdin's projections, Mn1's d orbitals hold 5.99 electrons, and dxy + dx²−y² − (dxz + dyz)/2 − dz² is 0.00, with z along the axis of Vzz; Mn2's d orbitals hold 5.97 electrons, and dxy + dx²−y² − (dxz + dyz)/2 − dz² is −0.04, with z along the axis of Vzz. These counts move charge from anions to cations, so they compare only between sites with like neighbours, and to about 0.03 electron. A positive imbalance makes Vzz more positive, but uneven p orbitals, which aren't counted, often outweigh it.", "At Ta2, Ta3 and Pd, a coarser mesh of k-points may change the gradient by up to a quarter, or by 0.04 × 10²¹ V/m² where it is small."]}, "run_times": {"this_property": ["Our DFT code, r²SCAN single point with electric field gradients, 2 runs (10 atoms): 16 s (1,350 k-points) and 31 s (2,700 k-points) on 16 vCPUs (AMD EPYC).", "Our DFT code, r²SCAN single point (10 atoms, 576 k-points): 33 s on 4 vCPUs (AMD EPYC).", "Together these used 15 vCPU-minutes."]}}